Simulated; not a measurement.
{"formula": "MnPd3O8", "space_group": "R-3m", "property": "electronic permittivity and Born charges", "method": {"name": "HSE06 perturbation theory, with the ions held, on the structure from r²SCAN, in its magnetic order", "program": "dft", "known_error": "In our tests of HSE06 on 15 magnetic insulators, beside four in which it gave no value or didn't finish, the electronic permittivity was typically 6% from the measured one, and no crystal's mean error was much over 10%, except in two compounds of Eu, whose values were 20 and 51% too high."}, "notes": ["The indices and the reflectance, at normal incidence, hold well below the gap and above the vibrations, and the polarisability is by Clausius and Mossotti's relation. A single permittivity is a mean over directions, and the single index and the reflectance follow from the mean electronic permittivity. The principal indices are listed lowest first, and the birefringence is their spread.", "Tensors have x along a and y in the plane of a and b, and a Born tensor is that of the atom at its site's listed position, with a row for each direction of the field. An element's sites are numbered in the structure's order.", "The structure's stability wasn't tested in HSE06.", "The remaining notes are on the crystal's structure and ground state.", "r²SCAN can choose the wrong magnetic order, or give one to a crystal that really has none."], "caution": "The crystal's structure or ground state is in some doubt; see the notes after the results.", "structure": {"cell": {"a": 6.061, "c": 14.107}, "sites": [["Mn", "3a", 0, 0, 0], ["Pd", "9d", 0.5, 0, 0.5], ["O", "6c", 0, 0, 0.2365], ["O", "18h", 0.1422, 0.8578, 0.0836]], "relaxed_in": "r²SCAN", "starting_structure": "a calculated one, made by putting other elements into a structure from the Materials Project or the Crystallography Open Database and relaxing it with the learned potential PET-OMat"}, "values": {"electronic_permittivity": 6.99, "refractive_index": 2.64, "principal_refractive_indices": [2.503, 2.711, 2.711], "birefringence": 0.208, "reflectance_below_the_gap": 0.203, "electronic_polarisability_Å3_per_formula_unit": 23.8, "electronic_permittivity_tensor": [[7.35, 0, 0], [0, 7.35, 0], [0, 0, 6.27]], "born_charges_e": [{"site": "Mn", "mean": 4.61, "tensor": [[2.53, 0, 0], [0, 2.53, 0], [0, 0, 8.75]]}, {"site": "Pd", "mean": 3.79, "tensor": [[1.72, 0, 0], [0, 7.42, -1.94], [0, -1.65, 2.24]]}, {"site": "O1", "mean": -1.95, "tensor": [[-2.78, 0, 0], [0, -2.78, 0], [0, 0, -0.27]]}, {"site": "O2", "mean": -2.02, "tensor": [[-1.22, -0.97, -0.68], [-0.97, -2.34, 0.39], [-0.74, 0.43, -2.49]]}]}, "ground_state": {"method": "r²SCAN", "program": "dft", "energy_above_hull_meV_per_atom": 45, "magnetic_order": "antiferromagnetic"}, "notes_on_the_results": {"notes": ["The remaining notes are on the crystal's structure and ground state.", "Without a U, the gap in r²SCAN of a compound with moments on an open d shell can be several times too narrow."]}, "run_times": {"this_property": ["HSE06 single point (24 atoms, 25 k-points, spin-polarised): 65 s on 16 vCPUs (Intel Xeon).", "HSE06 DFPT permittivity and Born charges with their ground state (24 atoms, 25 k-points, further k-points of its own for the field's response, spin-polarised): 11 min on 32 vCPUs (Intel Xeon).", "Together these used 6.0 vCPU-hours."]}}